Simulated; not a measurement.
{"formula": "Cs4Ca3InCl12", "space_group": "Im-3m", "property": "magnetic ground state among collinear orders", "method": {"name": "r²SCAN+rVV10", "program": "dft", "known_error": "On insulators without a U in our tests, it told rightly whether a magnet has a net moment or is an antiferromagnet in 124 of 135, missed measured ordered moments by 0.4 μB on average, and gave an order to 9 of 22 that really have none. Its competing phases and elements may have used any of our builds. Put on one zero, their energies agreed within 0.13 meV per atom in nine of ten, but about one magnetic run in fifty ended in another state."}, "notes": ["The moments are spins alone, and a site's is that within a sphere whose radius is about 0.4 of its atom's shortest bond.", "A label such as Cl2 counts that element's sites, in the structure's order."], "caution": "Some of these results are doubtful; see the notes after them.", "values": {"magnetic_order": "antiferromagnetic", "kind_of_order_is_decided_in_this_method": true, "net_moment_μB_per_formula_unit": 0.0, "site_moments_μB": {"In": [0.33, -0.33], "Cl2": [0.06, -0.06]}, "list_of_orders": [{"order": "the ground state's order (spins opposed in half of the In–In pairs at 9.32 Å)", "energy_meV_per_magnetic_atom": -8.1}, {"order": "spins opposed in all of the In–In pairs at 9.32 Å", "energy_meV_per_magnetic_atom": -0.1}, {"order": "parallel spins", "energy_meV_per_magnetic_atom": 0}, {"order": "no moments", "energy_meV_per_magnetic_atom": 97}]}, "structure": {"cell": {"a": 10.762}, "sites": [["Cs", "8c", 0.25, 0.25, 0.25], ["Ca", "6b", 0, 0.5, 0.5], ["In", "2a", 0, 0, 0], ["Cl", "12d", 0.25, 0, 0.5], ["Cl", "12e", 0.2512, 0, 0]], "relaxed_in": "r²SCAN+rVV10", "starting_structure": "a calculated one from the Alexandria database"}, "ground_state": {"method": "r²SCAN+rVV10", "program": "dft", "energy_above_hull_meV_per_atom": 47}, "notes_on_the_results": {"notes": ["By their coarse meshes of k-points, the list's energies can be several meV off.", "Spins are opposed in half of the In–In pairs at 9.32 Å and in 2/3 at 10.76 Å. The spins form alternating (110) layers, 7.6 Å apart. With its spins parallel, the net moment is 1.00 μB per formula unit, which counts the spin outside the spheres too.", "This is the lowest state found from four collinear starts. The list's distances and energies, per In, are from rougher runs with fewer k-points, on the structure relaxed from parallel spins. With the full k-points, and relaxed only where that promised a gain, this state lies 8.2 meV per In below parallel spins. Relaxing this order promised next to no gain, so its structure is the one to which the parallel start relaxed. In the list, the state at +97 is a metal.", "In r²SCAN+rVV10, a gap as narrow as this crystal's is often half the real one, or less."]}}